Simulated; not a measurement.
{"title": "A matched pair for the selective deposition of Mo: MoCl₅, with FC₆H₄NH₂ as the inhibitor, on W(110) and on Si₃N₄", "precursor": "MoCl₅ [molybdenum pentachloride]", "inhibitor": "FC₆H₄NH₂ [4-fluoroaniline]", "series": ["Selective deposition: MoCl₅ [molybdenum pentachloride], after each inhibitor, on two surfaces. The first is bare W(110), and the second is amorphous Si₃N₄ with 4.3 NH₂ and 4.3 NH per nm²"], "method": "Plane-wave PAW DFT, on periodic slabs. Learned potentials quenched any glass and proposed the poses and paths, and r²SCAN+rVV10 refined the lowest, so it gives the structures, bond lengths and charges. The other functionals' energies are single points on those structures, with hybrids only where the slab has a gap. A lower pose or path may exist, and only a few sorts of first reaction were searched. On a layer those were up to three sorts at what is left of the surface, and one attack on the inhibitor.", "known_errors": "Such calculations failed our test of whether they predict a measured selectivity. A kinetic rule, which we fixed beforehand, turned their energies into a call of growth on one surface, on the other, or with no selectivity. It was right for 22 of 50 published cases (44%), where always saying “no selectivity” is right for 25. Of the 25 selective cases it got 6 and had 3 backwards, and it called 9 of the other 25 selective. Where all the functionals agreed it was right for 19 of 38. On 24 further cases it got 11, as does that same guess. This tests the slabs, the energies and that rule together, and says nothing of any one energy's accuracy. The simpler comparisons of rates that are given here weren't tested themselves, and neither they nor the methods' agreement should be read as a forecast of whether or where a film grows. Each surface is one small, ideal patch, which is taken to stay as it is. A rate is that of the most reactive site that was found, however scarce, so a face with few such sites can seem as reactive as one with many. Steps, grain boundaries, dirt, later reactions, the precursor's decomposition in the gas and the growth of nuclei are left out, so a ratio of first steps' rates isn't a film's selectivity. This method's transition states missed our check against measurements: r²SCAN+rVV10 put 18 of 19, mostly of small molecules on silicon and metals, lower against the gas than experiments do, and was off by 0.38 eV on average (76% of their mean size, or 3.7 decades in a rate at 250 °C), and rev-vdW-DF2 by 0.30 eV (59%). A second check judged r²SCAN+rVV10's mean errors by pass marks that we fixed beforehand. Its measurements are mostly of small molecules, and its desorptions mostly of weakly bound ones, near 200 K. The 55 free-energy barriers to desorption from metals were 22% off, mostly too high, which passes, but is no better than guessing one value for all (rev-vdW-DF2 was 30% off, mostly too low, and misses). Without Au and Ag r²SCAN+rVV10's error is 32%, which would miss. The 31 on bare oxides and graphite were 18% off, which passes (rev-vdW-DF2 was 29% off, and misses). The 20 prefactors of desorption were 1.5 decades off, mostly too high, which only just passes, but is no better than guessing one value for all. The 16 free-energy barriers to a first reaction on metals were 26% off, mostly too low, which misses (rev-vdW-DF2 was 26% off, mostly too low, and misses). The 14 free-energy barriers to a layer's decomposition on metals were 51% off, mostly too high, which misses, and is no better than guessing one value for all (rev-vdW-DF2 was 50% off, and misses). The worst was four times too high, in a perfect layer that left its fragments no free site, and 3 more layers gave no value. The 10 chances that a precursor reacts at a collision were 4.2 decades off, too high in 8, which misses, and is no better than guessing one value for all (rev-vdW-DF2 was 4.0 decades off, too high in 8, and misses). About half of those references are our estimates from the dose that saturates a face, whereas the calculation is for its best site. The 12 chances that H₂ or CH₄ reacts at a collision with a metal were 1.6 decades off, too high in 12, which passes (rev-vdW-DF2 was 1.0 decades off, too high in 10, and passes). The 43 full layers' densities were 27% off, which misses. On metals the outcome was right for 42 of 43 molecules that react on heating, and 18 of 27 that leave whole, which misses. Another 5 of its slowest cases hadn't ended. No rate was checked for a precursor of Mo, Ru or Hf, on a native oxide, or for any precursor on a layer. The Si₃N₄ slab isn't in its lowest form. The values here count from the slab as it was prepared, unless they say otherwise.", "definitions": "Energies are electronic ones, in eV, with no zero-point term. A binding energy, a top and a reaction energy count from the surface and the molecule apart, and are negative where they lie lower. A reaction's top is its highest saddle, or what stands in for one, and its products may lie higher still. Its barrier is that top above the whole molecule's bound state, as it's given. No barrier was searched between that state and the gas or a path's start, so the desorption barrier is taken as the binding's size. A reaction's values are those of the site where its path was followed, and its product may lie lower at another. A table of the fastest reaction's rates takes each method's own fastest at each temperature. But on a layer each reaction's way in from the gas was followed too, and gives the top where it's the harder step. A star marks what is bound to the surface, and ·H a molecule or ligand that has taken up a hydrogen.", "rates": {"about": "Rates are by transition-state theory, from each named method's energies on r²SCAN+rVV10's structures, with a value for each temperature. The spread is the range of the methods' logarithms. rev-vdW-DF2 and optB88-vdW are close kin, so their agreement shows little. Gases are ideal, with their translation, rigid rotation, symmetry number and spin. Calculated vibrations are r²SCAN+rVV10's harmonic ones, of the whole molecule and of the surface's light atoms that it engages. A small imaginary one counts as real, and any under 50 cm⁻¹ is raised to that. Vibrations from the clean face are r²SCAN+rVV10's harmonic ones for the same sort of state without the inhibitor, so they leave out any entropy that crowding takes. Estimated vibrations come from a rule of ours, which turns a gas's rigid motions into soft vibrations and is fitted to calculated ones, so their prefactors are only typical ones. On 919 calculated states, most of them outside that fit, it misses the free energy's thermal part by 12% on average (about 13-fold in a rate at 280 °C), and by far more with bulky ligands, so it's shifted to match a like calculated state where there is one. Every site is taken to cover 0.2 nm², to match the calculated one, to ignore its neighbours and to trap each molecule that strikes it while it's empty. Desorption follows from that by detailed balance. “At once” marks a constant over kT/h, about 10¹³ s⁻¹, where this theory fails and no spread is given. A reaction's rate is how fast an unreacted site is converted for good, if that were its only reaction. A product can fall back until its by-product leaves, or until a further step uses it up, which is assumed to take a second. Only the time that a site spends unreacted is counted, so a rate can exceed that step's. An H atom that splits off an arriving molecule on a metal is assumed not to return. The rate includes the wait for a molecule, so it can't exceed the collisions, and methods that all reach that limit may still differ on the barrier. Tunnelling, other conformers and a weakly bound molecule's free gliding are left out, so the spread isn't the whole error. These are single steps on an ideal face, and not rates of growth.", "celsius": [250, 400, 550], "pressures_Pa": {"inhibitor": 100}}, "surfaces": {"W(110)": {"is": "bare W(110)", "work_function_eV": {"r²SCAN+rVV10": 4.99}}, "Si₃N₄": {"is": "amorphous Si₃N₄ with 4.3 NH₂ and 4.3 NH per nm²", "note": "This is one patch of 1.2 nm² of one glass, whose sites differ from each other and from other patches'. Its top has tetrahedra that share an edge, which may be unusually reactive.", "slab's_band_edges_from_the_vacuum_eV": {"r²SCAN+rVV10": {"highest_filled": -4.53, "lowest_empty": -0.76}, "HSE06-D3(BJ)": {"highest_filled": -5.15, "lowest_empty": -0.75}}}}, "precursor_on_the_clean_surfaces": {"W(110)": {"cell": "1.13 nm², 64 atoms before the gas, 3×3 k-points and 510 eV", "doubts": ["Some of these results are doubtful; see the notes after them."], "whole_molecule": {"held_by": "4 bonds between its Mo and the face's W and 6 bonds between its Cl and the face's W", "shortest_distances_Å": {"its Mo to the face's W": 2.74, "its Cl to the face's W": 2.42}, "its_most_stretched_bond": "Mo–Cl, by 18%", "bader_charge_of_the_bound_molecule_e": -1.73, "binding_energy_eV": {"r²SCAN+rVV10": -6.79, "rev-vdW-DF2": -6.19, "optB88-vdW": -6.05, "spread": "0.74 eV (11%)"}, "vibrations": "calculated", "desorption": {"log10_prefactor_per_second_at_400_C": 18.0, "log10_rate_constant_per_second": {"r²SCAN+rVV10": [-46.1, -31.8, -22.7], "rev-vdW-DF2": [-40.3, -27.3, -19.1], "optB88-vdW": [-39.0, -26.3, -18.2], "spread": [7.1, 5.5, 4.5]}}}, "fastest_reaction_by_r²SCAN+rVV10_at_400_C": {"equation": "MoCl₅ → MoCl₄* + Cl*", "doubts": ["Some of these results are doubtful; see the notes after them."], "sort": "scission of its Mo–Cl bond", "lengths_at_its_top_Å": {"Mo–Cl, parting": 2.69}, "bader_charge_of_the_gas's_atoms_at_its_end_e": -1.92, "vibrations": "calculated", "log10_prefactor_per_second_at_400_C": 12.5, "notes_on_the_results": {"doubts": ["By r²SCAN+rVV10 at 400 °C its product mostly falls back, so its rate rests on the assumed further step, and would be higher if that is quicker, as when its parts move apart on the metal or one of them desorbs."]}}, "notes_on_the_results": {"doubts": ["The search for poses also met a reacted state (MoCl₅ → MoCl₃* + Cl* + Cl*) at about -7.4 eV in r²SCAN+rVV10, below the bound molecule and every product on the surface that is given. No path to it is given, so the molecule may be held more firmly than these values and rates suggest."]}}, "Si₃N₄": {"cell": "1.16 nm², 105 atoms before the gas, 1×1 k-points and 510 eV", "doubts": ["Some of these results are doubtful; see the notes after them."], "whole_molecule": {"held_by": "1 bond between its Mo and the face's N and 2 hydrogen bonds between its Cl and the face's H", "shortest_distances_Å": {"its Mo to the face's N": 1.88, "its Cl to the face's H": 2.08}, "its_most_stretched_bond": "Mo–Cl, by 10%", "bader_charge_of_the_bound_molecule_e": -0.68, "binding_energy_eV": {"r²SCAN+rVV10": -2.49, "rev-vdW-DF2": -2.27, "optB88-vdW": -2.47, "HSE06-D3(BJ)": -2.83, "spread": "0.56 eV (22%)"}, "vibrations": "calculated", "desorption": {"log10_prefactor_per_second_at_400_C": 18.3, "log10_rate_constant_per_second": {"r²SCAN+rVV10": [-4.3, 0.8, 3.9], "rev-vdW-DF2": [-2.2, 5.2], "optB88-vdW": [-4.1, 0.9, 4.1], "HSE06-D3(BJ)": [-7.5, -1.8]}}}, "fastest_reaction_by_r²SCAN+rVV10_at_400_C": {"equation": "N–H* + MoCl₅ → N–MoCl₄* + HCl", "sort": "exchange of its Cl with the face's N–H", "lengths_at_its_top_Å": {"N–H, parting": 3.25, "Mo–Cl, parting": 3.53, "Mo–N, forming": 1.92}, "vibrations": "calculated", "log10_prefactor_per_second_at_400_C": 12.4, "notes_on_the_results": {"doubts": ["At its path's end the HCl has given its proton to another atom, so its desorption energy includes its forming again."]}}, "other_reactions": [{"equation": "MoCl₅ → MoCl₅*, with new covalent bonds", "notes_on_the_results": {"doubts": ["At 400 °C its product mostly falls back."]}}], "notes_on_the_results": {"doubts": ["One of the face's protons moved to, or well towards, another atom under the bound molecule. The binding includes that, and no barrier to it was searched for."]}}}, "inhibitor_on_the_clean_surfaces": {"W(110)": {"cell": "1.13 nm², 64 atoms before the gas, 3×3 k-points and 570 eV", "whole_molecule": {"held_by": "8 bonds between its C and the face's W and 1 bond between its N and the face's W", "shortest_distances_Å": {"its C to the face's W": 2.15, "its N to the face's W": 2.28}, "its_most_stretched_bond": "C–C, by 7%", "binding_energy_eV": {"r²SCAN+rVV10": -3.54, "rev-vdW-DF2": -3.06, "optB88-vdW": -2.78, "spread": "0.76 eV (21%)"}, "vibrations": "calculated", "desorption": {"log10_prefactor_per_second_at_400_C": 19.3, "log10_rate_constant_per_second": {"r²SCAN+rVV10": [-14.6, -7.0, -2.3], "rev-vdW-DF2": [-3.4, 0.7], "optB88-vdW": [-7.3]}}}, "fastest_reaction_by_r²SCAN+rVV10_at_400_C": {"equation": "FC₆H₄NH₂ → C₆H₅FN* + H*, by N–H scission", "doubts": ["Some of these results are doubtful; see the notes after them."], "sort": "scission of its N–H bond", "lengths_at_its_top_Å": {"N–H, parting": 1.39}, "bader_charge_of_the_gas's_atoms_at_its_end_e": -2.0, "vibrations": "calculated", "log10_prefactor_per_second_at_400_C": 13.6, "notes_on_the_results": {"doubts": ["By r²SCAN+rVV10 at 400 °C its H could return within a second, so its rate holds only if that H is carried off."]}}, "other_reactions": [{"equation": "FC₆H₄NH₂ → C₆H₅FN* + H*, by C–H scission"}]}, "Si₃N₄": {"cell": "1.16 nm², 105 atoms before the gas, 1×1 k-points and 570 eV", "whole_molecule": {"held_by": "2 hydrogen bonds between its H and the face's N", "shortest_distances_Å": {"its H to the face's N": 2.08}, "bader_charge_of_the_bound_molecule_e": -0.03, "binding_energy_eV": {"r²SCAN+rVV10": -0.89, "optB88-vdW": -1.01, "HSE06-D3(BJ)": -0.99, "ωB97M-V": -0.91}, "vibrations": "calculated", "desorption": {"log10_prefactor_per_second_at_400_C": 17.3, "log10_rate_constant_per_second": {"r²SCAN+rVV10": [11.6, 12.7], "rev-vdW-DF2": [10.5, 12.1, 13.0], "optB88-vdW": [8.9, 10.8, 12.0], "HSE06-D3(BJ)": [9.1, 10.9, 12.1], "ωB97M-V": [9.9, 11.6, 12.6]}}}, "fastest_reaction_by_r²SCAN+rVV10_at_400_C": {"equation": "NH₂* + FC₆H₄NH₂ → C₆H₅FN* + NH₃", "sort": "condensation of its N–H with the face's N–H group", "lengths_at_its_top_Å": {"N–H, parting": 1.68, "H–N, forming": 1.07, "Si–N, forming": 2.51}, "reaction_energy_with_the_by_product_in_the_gas_eV": {"r²SCAN+rVV10": -0.26, "rev-vdW-DF2": -0.24, "optB88-vdW": -0.33, "HSE06-D3(BJ)": -0.34, "ωB97M-V": -0.32, "spread": "0.10 eV (38%)"}, "desorption_barrier_of_the_by_product_eV": {"r²SCAN+rVV10": 0.52, "rev-vdW-DF2": 0.49, "optB88-vdW": 0.54, "HSE06-D3(BJ)": 0.52, "ωB97M-V": 0.51, "spread": "0.05 eV (10%)"}, "vibrations": "calculated and estimated", "log10_prefactor_per_second_at_400_C": 11.9}, "other_reactions": [{"equation": "FC₆H₄NH₂ → C₆H₅FN* + H*, by N–H scission, opening one of the face's Si–N bonds", "doubts": ["Some of these results are doubtful; see the notes after them."], "notes_on_the_results": {"doubts": ["At 400 °C its product mostly falls back.", "Another proposed path, which might be lower, came to nothing in DFT."]}}]}}, "inhibitor_layers": {"W(110)": {"form": "a layer of C₆H₅NF from FC₆H₄NH₂, held by N–W and C–W bonds (FC₆H₄NH₂ → C₆H₅NF* + ½ H₂)", "molecules_in_the_cell": 4, "molecules_per_nm2": 2.7, "height_Å": 3.5, "bonds_to_the_face": {"N–W": {"for_each_molecule": 1.8, "mean_Å": 2.19}}, "share_of_the_face_hidden_from_above": 0.96, "widest_opening_from_above_Å": 1.0, "widest_opening_with_one_missing_Å": 4.8, "energy_of_adding_the_first_eV": {"r²SCAN+rVV10": -2.98, "rev-vdW-DF2": -2.66, "optB88-vdW": -2.44, "spread": "0.54 eV (18%)"}}, "Si₃N₄": {"no_layer": "No layer was built, since by r²SCAN+rVV10 the whole molecule leaves within a second even at 100 °C, and no reaction that was found would leave a lasting product within an hour at 1 kPa and up to 400 °C."}}, "precursor_on_a_full_layer": {"W(110)": {"doubts": ["Some of these results are doubtful; see the notes after them."], "not_searched": ["The products of scission of its Mo–Cl bond didn't keep their bonds as DFT relaxed them."], "whole_molecule": {"held_by": "the charge that it has traded with the surface, with hydrogen bonding of its Cl to an inhibitor's H", "shortest_distances_Å": {"its Cl to an inhibitor's H": 2.49}, "height_of_its_Mo_above_the_undisturbed_layer's_highest_heavy_atom_Å": 2.0, "bader_charge_of_the_bound_molecule_e": -0.81, "binding_energy_eV": {"r²SCAN+rVV10": -1.82, "rev-vdW-DF2": -1.41, "optB88-vdW": -1.66, "spread": "0.41 eV (23%)"}, "vibrations": "estimated", "desorption": {"log10_prefactor_per_second_at_400_C": 16.8, "log10_rate_constant_per_second": {"r²SCAN+rVV10": [0.6, 4.3, 6.5], "rev-vdW-DF2": [4.7, 7.4, 9.1], "optB88-vdW": [2.2, 5.5, 7.5], "spread": [4.1, 3.1, 2.6]}}}, "note_on_the_rates": "They take the molecule to wait as the bound ion, whose coverage isn't known. An empty site's rate, which is an upper limit, has a log10 of 0.5 at 400 °C in r²SCAN+rVV10.", "notes_on_the_results": {"doubts": ["The whole precursor binds more strongly once it has entered between the inhibitors, which is listed as a reaction.", "The bound precursor is partly or wholly an ion, with no bond to the face or the layer. Such ions repel, so this binding holds only for about one to a cell, and doesn't show that they would fill the sites. No hybrid checked that transfer of charge, which semilocal functionals tend to overstate."]}}}, "precursor_on_a_layer_with_one_molecule_missing": {"W(110)": {"not_searched": ["No further reaction was searched, since in the learned potential the precursor reacts freely with the face itself."], "whole_molecule": {"held_by": "bonding of its Mo to the face's W and bonding of its Cl to the face's W", "shortest_distances_Å": {"its Cl to the face's W": 2.46, "its Mo to the face's W": 2.58}, "height_of_its_Mo_above_the_undisturbed_layer's_highest_heavy_atom_Å": -0.9, "bader_charge_of_the_bound_molecule_e": -1.73, "binding_energy_eV": {"r²SCAN+rVV10": -5.22, "rev-vdW-DF2": -4.65, "optB88-vdW": -4.4, "spread": "0.82 eV (16%)"}, "vibrations": "estimated", "desorption": {"log10_prefactor_per_second_at_400_C": 18.7, "log10_rate_constant_per_second": {"r²SCAN+rVV10": [-30.9, -19.8, -12.8], "rev-vdW-DF2": [-25.3, -15.5, -9.3], "optB88-vdW": [-22.9, -13.6]}}}, "fastest_reaction_by_r²SCAN+rVV10_at_400_C": {"equation": "MoCl₅ → MoCl₄* + Cl*", "doubts": ["Some of these results are doubtful; see the notes after them."], "sort": "scission of its Mo–Cl bond", "lengths_at_its_top_Å": {"Mo–Cl, parting": 3.28}, "reaction_energy_eV": {"r²SCAN+rVV10": -6.26, "rev-vdW-DF2": -5.61, "optB88-vdW": -5.41, "spread": "0.85 eV (14%)"}, "vibrations": "from the clean face and estimated", "log10_prefactor_per_second_at_400_C": 13.2, "notes_on_the_results": {"doubts": ["The search moved inhibitors by up to 1.7 Å across the face, and the energies include that. No barrier to those moves was calculated, so the layer may block more than this shows."]}}, "other_reactions": [{"equation": "MoCl₅ → its products* (Mo–Cl parted)", "doubts": ["Some of these results are doubtful; see the notes after them."], "r²SCAN+rVV10": {"reaction_energy_eV": -4.11}, "notes_on_the_results": {"doubts": ["No barrier was found.", "At 400 °C its product mostly falls back.", "That nothing hinders its way from the gas is the learned potential's finding alone."]}}]}}, "comparison": {"about": "These are calculated steps on ideal slabs, and no forecast of whether or where a film grows, even where the methods agree. A rule that we built on such steps called 22 of 50 published cases of selective deposition rightly (44%), where always saying “no selectivity” gets 25. What follows comes from the same states as the rates above. The precursor's uptake is how often an empty site gains it for at least a second. Where the bound molecule stays that long, every collision is assumed to count, less any that a calculated saddle before that state turns back. Otherwise it's the collisions times the chance of its likeliest reaction that leaves its central atom there. It has a range where a product can fall back or carry that atom off, or where the whole molecule, if it ignored its neighbours, would fill most sites but leaves within a second, as the further step that uses that state up takes a second or no time. Where r²SCAN+rVV10 has a by-product leave within that second, its calculated exit is the further step, and gives no range. By our own criterion the inhibitor stays where a lone molecule takes the layer's form within 100 s at 100 Pa, and then can't return to the gas within a second. A form that loses an H to a metal, or an acidic one to a bare metallic nitride's N or a metal's adsorbed O (whose hop to the metal is assumed), stays instead unless it's over 0.2 eV uphill in free energy, with that H adsorbed or gone as H₂ at 0.1 Pa, and always where we lack the H's energy. The layer is then taken to be complete, unless heat removes one of its molecules, or takes one over the top of a scission on a metal (other than a β hydrogen's), within a second, which may only thin it, and the precursor then has no rate. Nor has it where a form that wouldn't last crosses such a top, or loses one of two fragments other than H, sooner than it returns to the gas. Otherwise, where no form stays the surface is taken to be clean, though a few molecules may still break there, and where only another form does, whose layer wasn't calculated, the precursor has no rate. A layer is full by our own cut-off on what a further molecule gains, and a missing molecule's site is as it was before the inhibitor came. Further bonds, cross-links and reactions of a molecule's leftover ligands are left out, and only a few sorts of loss were searched. A form that has given off a by-product is assumed not to return, though on a hydroxylated oxide it might, by taking a neighbouring OH's proton.", "the_inhibitor's_fate": {"W(110)": {"note": "These leave out its decomposition, which has no calculated rate.", "r²SCAN+rVV10": ["stays unless it decomposes", "stays unless it decomposes", "stays unless it decomposes"], "rev-vdW-DF2": ["stays unless it decomposes", "stays unless it decomposes", "stays unless it decomposes"], "optB88-vdW": ["stays unless it decomposes", "stays unless it decomposes", "stays unless it decomposes"]}, "Si₃N₄": {"r²SCAN+rVV10": ["reacts too slowly to stay", "reacts too slowly to stay", "reacts too slowly to stay"], "rev-vdW-DF2": ["reacts too slowly to stay", "reacts too slowly to stay", "reacts too slowly to stay"], "optB88-vdW": ["reacts too slowly to stay", "reacts too slowly to stay", "reacts too slowly to stay"], "HSE06-D3(BJ)": ["reacts too slowly to stay", "reacts too slowly to stay", "reacts too slowly to stay"], "ωB97M-V": ["reacts too slowly to stay", "reacts too slowly to stay", "reacts too slowly to stay"]}}, "log10_of_the_precursor's_uptake_on_W(110)_over_that_on_Si₃N₄": {"without the inhibitor": {"r²SCAN+rVV10": [0.0, 0.1, 0.5], "rev-vdW-DF2": [0.0, 0.5, "0.4 to 1.4"], "optB88-vdW": [0.0, 0.0]}}, "at_400_C": {"the inhibitor": "By r²SCAN+rVV10, on W(110) the inhibitor stays unless it decomposes, and on Si₃N₄ it reacts too slowly to stay. On W(110) no rate is given for the layer's loss by heat or H₂.", "without the inhibitor": "By r²SCAN+rVV10, on W(110) the precursor binds by 6.8 eV and stays, and is assumed to be taken up at every collision, which is an upper limit, as any barrier on its way in is left out. On Si₃N₄ the precursor is taken up by reacting (N–H* + MoCl₅ → N–MoCl₄* + HCl), at about 10^4 s⁻¹. On Si₃N₄ that uptake is an empty site's, but most sites hold the whole molecule, and so react at about 10^2 s⁻¹. Its calculated uptake is within tenfold on the two by all 3 methods. It's over 1 s⁻¹ on both by all 3 methods."}}, "run_times": {"about": "Measured hours of all the calculations that this pair draws on, most of which other records share. A card is a GPU.", "programs": ["dft", "dft", "PET-MAD-S 1.6.0", "dft-python", "simple-dftd3 1.7"], "r²SCAN+rVV10": {"core_hours": 1198.5}, "rev-vdW-DF2": {"core_hours": 112.02}, "optB88-vdW": {"core_hours": 122.46}, "HSE06-D3(BJ)": {"core_hours": 11.05, "card_hours": 0.07}, "ωB97M-V": {"core_hours": 56.46, "card_hours": 0.01}, "searches, and other runs": {"core_hours": 264.13, "card_hours": 0.18}}}